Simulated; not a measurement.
{"formula": "CsNiPaS3", "space_group": "P2_1/m", "property": "magnetic ground state among collinear orders", "method": {"name": "r²SCAN+rVV10", "program": "dft", "known_error": "On compounds of Ce, Yb and the actinides in our tests, it told rightly whether a magnet has a net moment or is an antiferromagnet in 29 of 41, and gave moments to 30 of 43 that have no magnetic order. Its competing phases and elements may have used any of our builds. Put on one zero, their energies agreed within 0.13 meV per atom in nine of ten, but about one magnetic run in fifty ended in another state."}, "notes": ["The moments are spins alone, and a site's is that within a sphere whose radius is about 0.4 of its atom's shortest bond.", "A label such as S3 counts that element's sites, in the structure's order.", "The values with spin–orbit coupling rest on a further run, with no atom moved and the spins started along c. All the others leave it out.", "The polarisation is averaged over about 0.1 eV.", "Moments that are too large can reverse the polarisation's sign, as they do in iron.", "Few compounds of Pa have been made, so a missing competing phase is likelier than usual.", "In our tests, without rVV10, r²SCAN made most magnetic metals' net moments too large, a few by over half. A weak moment can be several times too large, and even a large one may not be real."], "caution": "Some of these results are doubtful; see the notes after them.", "values": {"magnetic_order": "ferrimagnetic", "kind_of_order_is_decided_in_this_method": false, "net_moment_μB_per_formula_unit": 0.05, "magnetisation_T": 0.004, "site_moments_μB": {"Ni": -0.22, "Pa": 0.23, "S3": -0.03}, "spin_polarisation_at_fermi_level_percent": 68, "with_spin_orbit": {"sizes_of_spin_moments_μB": {"Ni": 0.13, "Pa": 0.15}, "net_spin_moment_μB_per_formula_unit": 0.06}, "without_it_on_the_same_k_points": {"sizes_of_spin_moments_μB": {"Ni": 0.19, "Pa": 0.22}, "net_spin_moment_μB_per_formula_unit": 0.08}, "list_of_orders": [{"order": "the ground state's order (spins opposed in all of the Ni–Pa pairs at 2.98 Å, none of the Pa–Pa pairs at 4.22 Å and all of the Ni–Pa pairs at 7.61 Å)", "energy_meV_per_magnetic_atom": 0}, {"order": "spins opposed in all of the Ni–Pa pairs at 2.98 Å, none of the Pa–Pa pairs at 4.22 Å and none of the Ni–Pa pairs at 7.61 Å", "energy_meV_per_magnetic_atom": 0.1}, {"order": "spins opposed in all of the Ni–Pa pairs at 2.98 Å, all of the Pa–Pa pairs at 4.22 Å and all of the Ni–Pa pairs at 7.61 Å", "energy_meV_per_magnetic_atom": 2.0}]}, "structure": {"cell": {"a": 9.302, "b": 3.91, "c": 9.462, "beta": 113.8}, "sites": [["Cs", "2e", 0.2189, 0.25, 0.2592], ["Ni", "2e", 0.0899, 0.25, 0.6067], ["Pa", "2e", 0.6937, 0.25, 0.1706], ["S", "2e", 0.1232, 0.25, 0.8571], ["S", "2e", 0.5257, 0.25, 0.8511], ["S", "2e", 0.8253, 0.25, 0.4655]], "relaxed_in": "r²SCAN+rVV10", "starting_structure": "a calculated one from the Alexandria database"}, "ground_state": {"method": "r²SCAN+rVV10", "program": "dft", "energy_above_hull_meV_per_atom": 42}, "notes_on_the_results": {"notes": ["Another order lies about as low in the rougher runs, and the net moment is small, so the kind of order isn't decided.", "By their coarse meshes of k-points, the list's energies can be several meV off.", "Spins are parallel out to 2.82 Å, and opposed in all of the Ni–Pa pairs at 2.98 Å and in none of the Ni–Ni pairs at 3.91 Å. DFT often gives a metal weak moments that the real one lacks, so this one's may not be real.", "This is the lowest state found from 27 collinear starts. The list's distances and energies, per Ni or Pa atom, are from rougher runs with fewer k-points, on the structure relaxed from parallel spins. Some spins of a parallel start turned over by themselves, so there is no relaxed parallel state to compare with. The list leaves out further states, from +2.1 up.", "It isn't a half-metal: the minority spin has a gap of 0.20 eV, but the bands that touch have opposite spins. r²SCAN puts the filled 5f levels of protactinium too high and the empty ones too low, which can close a gap, and then makes its magnetic order and spin polarisation unreliable.", "Spin–orbit coupling takes the ground state's density of states at the Fermi level from 0.37 to 0.50 per eV per atom."]}}